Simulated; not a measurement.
{"formula": "Ru2Si", "space_group": "Pnma", "property": "phonon-limited electrical resistivity", "method": {"name": "Harmonic phonons and their coupling to the electrons by linear response in r²SCAN, without spin–orbit coupling, and then the Boltzmann equation, whose result our own script scales to the converged plasma energy", "program": "dft", "known_error": "In our tests it gave 0.35 to 1.6 times the measured resistivities of 37 compounds, and typically 0.85 times."}, "notes": ["The mesh of phonons stands for a supercell 12 Å wide. The electrons' smearing of 0.4 eV, with which the phonons were calculated, can hide a weak charge-density wave. For the sums over the Fermi surface, the phonons and their coupling were interpolated onto a much denser mesh.", "The resistivity that is given without an axis is the inverse of the conductivity's mean over directions, the mean free path is a mean too, and the plasma energy a root mean square.", "In our tests on 20 superconductors, λ in r²SCAN was typically 1.5 times the value inferred from experiment."], "values": {"resistivity_300K_microohm_cm": 39, "resistivity_by_axis_300K_microohm_cm": {"a": 58, "b": 26, "c": 47}, "resistivity_rise_300K_percent_per_K": 0.38, "resistivity_77K_microohm_cm": 5.2, "resistivity_of_8nm_wire_along_best_of_three_axes_300K_microohm_cm": 35, "current_weighted_mean_free_path_300K_nm": 3.6, "drude_lifetime_300K_fs": 9.5, "electronic_thermal_conductivity_by_wiedemann_franz_300K_W_per_m_K": 19, "plasma_energy_eV": 3.6, "plasma_energy_by_axis_eV": {"a": 2.9, "b": 4.5, "c": 3.4}, "root_mean_square_fermi_speed_1e6_m_per_s": 0.31, "states_of_both_spins_at_fermi_level_per_eV_per_atom": 0.7, "electron_phonon_coupling_lambda": 0.45, "transport_electron_phonon_coupling": 0.46, "phonon_energy_below_which_half_of_the_transport_coupling_lies_meV": 20, "phonon_energy_below_which_half_of_the_resistivity_at_77K_lies_meV": 17}, "structure": {"cell": {"a": 5.262, "b": 4.004, "c": 7.395}, "sites": [["Ru", "4c", 0.0142, 0.25, 0.2124], ["Ru", "4c", 0.1671, 0.25, 0.5651], ["Si", "4c", 0.2001, 0.25, 0.9022]], "relaxed_in": "r²SCAN", "starting_structure": "a calculated one from the Materials Project"}, "ground_state": {"method": "r²SCAN", "program": "dft", "energy_above_hull_meV_per_atom": 39, "magnetic_order": "none"}, "notes_on_the_results": {"notes": ["In μΩ cm, the resistivity is 1207 times the transport coupling, λ_tr, over the square of the plasma energy in eV, times 0.94 for how fully 300 K excites the phonons, and times 1.00 for the rest: the current favours the states that scatter least, and the bands change within kT of the Fermi level. The rise with temperature and the value at 77 K are by Ziman's formula, which at 77 K lay 10 to 80% above the full Boltzmann equation in our tests.", "The wire is a square one along b, the best of three directions at right angles, whose walls scatter every electron diffusely. Wires in other directions may differ: in our two tests on cubic metals, they gave up to 7% more in NiAl, and about twice as much in ReO₃.", "The mean free path isn't scaled to the converged plasma energy, and its convergence with the mesh for the Fermi surface wasn't checked. With an eighth of the points on the mesh for the Fermi surface, the resistivity comes out 3% higher, and changes by up to 3% along single directions, and the wire's differs by under 1%. The full mesh's density of states is within 3% of the converged one. The phonons' own mesh wasn't refined. At q = (0, 0, 0.5), q = (0, 0.5, 0), q = (0, 0.5, 0.5), q = (0.5, 0, 0.5), q = (0.5, 0.5, 0) and q = (0.5, 0.5, 0.5) in the reciprocal axes of the cell that is given, where a distortion would double the primitive cell, the phonons are merely interpolated, so an instability there could be missed."]}, "run_times": {"this_property": ["r²SCAN single point, 2 runs (12 atoms): 10 s (72 k-points) and 34 s (560 k-points) on 4 vCPUs (AMD EPYC).", "r²SCAN relaxation (12 atoms, 315 k-points, 3 steps): 9 s on 16 vCPUs (AMD EPYC).", "r²SCAN DFPT electron–phonon coupling with its ground state, Boltzmann resistivity and Eliashberg equations (12 atoms, 324 k-points, 12-point q-mesh, 6,144-point fine k- and q-mesh): 3.5 h on 60 vCPUs (Intel Xeon).", "Together these used 207 vCPU-hours."]}}